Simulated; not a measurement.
{"formula": "BaZn2", "space_group": "C2/c", "property": "surface energy and work function", "of": {"face": "(1 1 0)", "termination": "Ba, with Zn at 0.29 Å beneath it as cut"}, "method": {"name": "r²SCAN on a slab", "program": "dft", "known_error": "In our r²SCAN tests, work functions were 0.2 eV too low on average and up to 0.7 (37 faces of 16 crystals), and five elements' mean surface energies within 21% of measurement; compounds' are untested."}, "notes": ["The surface stress is rough: in our test on one face of a metal, it went from 0.8 to 1.9 N/m with the mesh and the thickness.", "The cut breaks 21.5 Ba–Zn (3.44 to 3.78 Å), 7.2 Ba–Ba (3.78 Å) and 3.6 Zn–Zn (2.70 Å) bonds per nm², for the two new faces together.", "The slab is bare and stoichiometric. A learned potential (PET-OMat) chose its cut and starting positions, from which r²SCAN relaxed it. A reconstruction may have been missed, and no other thickness was tried."], "values": {"surface_energy_J_per_m2": 0.42, "work_function_eV": 2.0, "tensile_surface_stress_averaged_over_directions_N_per_m": 0.9, "outer_atoms_move_out_from_slab_middle_A": {"Ba": 0.12}}, "structure": {"cell": {"a": 9.519, "b": 7.549, "c": 5.049, "beta": 121.59}, "sites": [["Ba", "4e", 0, 0.1859, 0.25], ["Zn", "8f", 0.1665, 0.4046, 0.9159]], "relaxed_in": "r²SCAN", "starting_structure": "a calculated one from the Materials Project", "slab": {"atoms": 18, "thickness_A": 16.6, "surface_cell": {"a": 5.05, "b": 6.1, "gamma": 65.2}}}, "ground_state": {"method": "r²SCAN", "program": "dft", "energy_above_hull_meV_per_atom": 25, "magnetic_order": "none"}, "notes_on_the_results": {"notes": ["The remaining notes are on the crystal's structure and ground state.", "The crystal's structure is within 0.1 Å of space group Imma."]}, "run_times": {"this_property": ["The learned potential PET-OMat, first guess at the structure, which DFT may not use (6 atoms): 8 s on 4 vCPUs (AMD EPYC).", "The learned potential PET-OMat, screening and relaxations of candidate slabs, 3 runs (at most 112 atoms): from 56 s (1 face) to 2.6 min (12 faces) on 16 vCPUs (AMD EPYC), summing to 5.8 min.", "r²SCAN relaxation in a fixed cell, 3 runs (cell with vacuum): from 40 s (18 atoms, 48 k-points, 5 steps) to 76 s (24 atoms, 36 k-points, 6 steps) on 16 vCPUs (Intel Xeon), summing to 2.8 min.", "r²SCAN single point, 6 runs: from 15 s (6 atoms, 1,296 k-points) to 84 s (24 atoms, 81 k-points, cell with vacuum) on 16 vCPUs (Intel Xeon), summing to 3.9 min.", "Together these used 3.3 vCPU-hours.", "These runs were for 3 cuts of its faces together."]}}